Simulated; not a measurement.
{"formula": "AcAuSbH", "space_group": "P3m1", "property": "elastic stiffness", "method": {"name": "r²SCAN, from the stresses under strains of about 1% with the atoms relaxed, at 0 K", "program": "dft", "known_error": "In our tests of r²SCAN on semiconductors and insulators without moments, the bulk modulus was typically 6% from the measured one (167 crystals), and the shear modulus 4%, mostly too high (57)."}, "notes": ["The constants are the independent ones, in Voigt's notation, with x along a and y in the plane of a and b.", "The first three moduli are a polycrystal's, as Hill's means of Reuss's and Voigt's bounds, and they give the sound speeds and the Debye temperature. The hydrostatic bulk modulus is a single crystal's, in the limit of zero pressure. The minimum conductivity is Cahill's estimate of what vibrations alone would carry in the same solid fully disordered, at high temperature, and isn't the crystal's.", "An elastically stable crystal can still have unstable vibrations.", "The values leave out spin–orbit coupling.", "The remaining notes are on the crystal's structure and ground state.", "With spin–orbit coupling a gap in r²SCAN is usually too narrow, so it needn't be nearer the real one than the gap without."], "caution": "The crystal's structure or ground state is in some doubt; see the notes after the results.", "structure": {"cell": {"a": 4.639, "c": 4.831}, "sites": [["Ac", "1a", 0, 0, 0], ["Au", "1b", "1/3", "2/3", 0.4103], ["Sb", "1c", "2/3", "1/3", 0.5557], ["H", "1b", "1/3", "2/3", 0.0407]], "relaxed_in": "r²SCAN", "starting_structure": "a calculated one from the Alexandria database"}, "values": {"bulk_modulus_GPa": 71.2, "shear_modulus_GPa": 39.9, "young_modulus_GPa": 101, "poisson_ratio": 0.26, "elastically_stable": true, "elastic_constants_GPa": {"C11": 148, "C12": 50.1, "C13": 41.0, "C33": 96.3, "C44": 44.4, "C14": -24.0}, "density_g_per_cm3": 10.1, "hydrostatic_bulk_modulus_GPa": 69.3, "bulk_modulus_bounds_GPa": [69.3, 73.0], "shear_modulus_bounds_GPa": [34.7, 45.0], "universal_anisotropy_index": 1.5, "bulk_over_shear_modulus": 1.79, "young_moduli_along_x_y_z_GPa": [100, 100, 79.4], "linear_compressibilities_along_x_y_z_per_TPa": [3.51, 3.51, 7.4], "longitudinal_sound_speed_km_per_s": 3.51, "transverse_sound_speed_km_per_s": 1.99, "mean_sound_speed_km_per_s": 2.21, "debye_temperature_K": 233, "minimum_lattice_thermal_conductivity_W_per_m_K": 0.52}, "ground_state": {"method": "r²SCAN", "program": "dft", "energy_above_hull_meV_per_atom": 0, "magnetic_order": "none"}, "notes_on_the_results": {"notes": ["The remaining notes are on the crystal's structure and ground state.", "Without spin–orbit coupling, a narrow gap in r²SCAN of a compound of Sb, Te, Hg or Tl can be too wide as well as too narrow."]}, "run_times": {"this_property": ["r²SCAN relaxation in a fixed cell for the elastic constants, 4 runs (4 atoms, 3,840 k-points, 5 steps): 78 s to 1.7 min each on 16 vCPUs (AMD EPYC), summing to 6.0 min."]}}